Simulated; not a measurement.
{"material": "amorphous In₈₈Si₁₂ oxide", "nominal_atomic_percent": {"In": 34.38, "O": 60.94, "Si": 4.69}, "how_its_cells_were_made": "The learned potential PET-MAD-S 1.6 cooled 6 melts of about 99 atoms (starting temperature 3100 to 3600 K) at 68 to 240 K/ps, with its pressure corrected to DFT's, to 45% of their starting temperature, and then to 300 K in a few ps. VASP, in r²SCAN+rVV10 without spin, then relaxed each glass's atoms and volume at 0 K. Springs kept the hot anions from pairing. So fast a quench leaves more disorder than a real glass has, and the composition may really crystallise or unmix.", "cells": 6, "density": {"method": "The volume that VASP's r²SCAN+rVV10 gave after the learned potential's quench.", "known_error": "It was 4% from the measured density (root mean square) in 45 oxide glasses and dense films.", "g_per_cm3": 6.35}, "thermal_conductivity": {"method": "Calculated by the harmonic theory of Allen and Feldman, in r²SCAN+rVV10 without spin, by our plane-wave PAW DFT code. That relaxed each cell's atoms again at its volume, to 0.003 eV/Å, and found its force constants by perturbation theory, at 500 eV and Γ. They were interpolated to 4×4×4 wavevectors, with the long-ranged forces of the Born charges. A mode's diffusivity sums its couplings to the others by the heat flux, and we gave that sum's delta function a Gaussian's standard deviation of 1 to 1.1 meV, which is four spacings of the lower half of the modes. The modes have Bose–Einstein statistics, and the structure is frozen at every temperature. Anharmonicity, the long free paths of sound waves, any electrons' heat and a film's interfaces are left out.", "known_error": "It usually reads low, and it failed its check on films. For about 55 bulk oxide glasses at room temperature, it gave a median 0.8 of the measured value, and 0.65 to 1.1 for eight in ten. About a quarter of those were measured as diffusivities, which we multiplied by our own heat capacities. For 19 oxide and nitride films the median was 0.8 too, but that range was 0.5 to 1.6, and it predicted the changes between one laboratory's films no better than assuming none. In–Zn and In–Ga–Zn oxides read 0.45 to 0.75, and no oxide of Hf or Zr could be checked. Other temperatures are nearly unchecked, and the cold values can be much lower still, as Si₃N₄'s was at 100 K.", "numerical_tests": "In tests on three to fourteen oxide cells each, other k-points, a higher cutoff or HSE06 moved the value at 300 K by under 2%. Twice the atoms moved Al₂O₃'s by 2%, and SiO₂'s by −1 ± 8%. VASP's force constants, with our own sum, agreed within 3% in two cells.", "cautions": ["Some of these results are doubtful; see the notes after them."], "at_300_k_w_per_m_k": 0.708, "its_standard_error_over_the_cells": 0.02, "by_cell_at_300_k_w_per_m_k": {"1": 0.699, "2": 0.743, "3": 0.639, "4": 0.687, "5": 0.748, "6": 0.732}, "thermal_diffusivity_at_300_k_mm2_per_s": 0.294, "by_temperature_w_per_m_k": {"100 K": 0.417, "150 K": 0.536, "200 K": 0.616, "250 K": 0.671, "300 K": 0.708, "400 K": 0.753, "500 K": 0.777, "600 K": 0.792}, "notes_on_the_results": {"cautions": ["In cells 5 and 6, the Bragg reflections are near or over our limit for a glass, so there may be some crystalline order."]}}, "minimum_thermal_conductivity": {"method": "Cahill and Pohl's formula, for comparison, with the speeds of sound from Voigt's averages of VASP's r²SCAN+rVV10 elastic constants. For those a learned potential proposed how the ions follow a strain.", "known_error": "For about 75 oxides and nitrides, the value at 300 K was a median 1.0 times the measured one, and 0.7 to 1.6 for eight in ten. Such cells' Young's moduli average about a fifth under the measured ones, so the speeds are probably a tenth low.", "longitudinal_and_transverse_speeds_km_per_s": [4.73, 2.39], "at_300_k_w_per_m_k": 0.86, "at_high_temperature_w_per_m_k": 0.95}, "thermodynamics": {"method": "Our harmonic sums over the same r²SCAN+rVV10 modes of our DFT code, at constant volume.", "known_error": "They weren't checked against measurements. They leave out anharmonicity, expansion, the glass transition and the configurational entropy.", "heat_capacity_j_per_g_k": {"100 K": 0.172, "150 K": 0.248, "200 K": 0.305, "250 K": 0.348, "300 K": 0.379, "400 K": 0.419, "500 K": 0.442, "600 K": 0.456}, "vibrational_entropy_at_300_k_j_per_k_and_mole_of_atoms": 21.6, "zero_point_energy_mev_per_atom": 65.8}, "vibrations": {"method": "Our sums over the same harmonic r²SCAN+rVV10 modes and Allen–Feldman diffusivities of our DFT code, with the cells pooled. A participation ratio is 1 where all atoms share a mode's energy equally.", "known_error": "They weren't checked against measurements. In four cells of various glasses, VASP's wavenumbers agreed within about 5 cm⁻¹ (root mean square). So small a cell describes the lowest band poorly, and overstates a localised mode's participation ratio.", "columns": ["per cent of the modes", "their mean diffusivity in mm²/s", "per cent of the conductivity at 300 K", "their mean participation ratio at Γ", "per cent of the infrared intensity at Γ, by the Born charges of every cell"], "by_wavenumber_per_cm": {"0 to 100": [11.8, 0.514, 26.5, 0.26, 1.6], "100 to 200": [21.6, 0.375, 34.5, 0.34, 7.4], "200 to 300": [14.9, 0.221, 13.0, 0.34, 13.1], "300 to 400": [12.4, 0.202, 8.9, 0.26, 16.7], "400 to 500": [12.5, 0.225, 8.5, 0.26, 24.0], "500 to 600": [12.8, 0.203, 6.7, 0.24, 13.0], "600 to 700": [6.9, 0.098, 1.5, 0.1, 5.2], "700 to 800": [1.1, 0.017, 0.0, 0.03, 1.4], "800 to 900": [2.9, 0.037, 0.1, 0.05, 7.1], "900 to 1000": [2.6, 0.074, 0.2, 0.05, 9.1], "1000 to 1100": [0.3, 0.043, 0.0, 0.04, 0.8], "1100 to 1200": [0.1, 0.013, 0.0, 0.02, 0.5]}}, "dielectric_response": {"method": "Perturbation theory in r²SCAN+rVV10 by our DFT code, on a shifted 2×2×2 mesh, with the ions' part from the harmonic modes at Γ. One soft mode can dominate that part in a cell, so these are medians over every cell.", "known_error": "These weren't themselves checked against measurements. In 356 oxide cells both constants were a median 2% above those of a method in VASP, whose static constant erred by about 25% against measured oxides. That one was 1.6 to 1.8 times too high for five of nine films with much La or Zr, and only 0.4 to 0.6 of the four highest measured constants, those of Nb₂O₅, SrTa₂O₆, LaLuO₃ and a bismuth borate.", "electronic_dielectric_constant": 4.16, "static_dielectric_constant": 15.2, "mean_born_charges_e": {"In": 3.25, "O": -2.08, "Si": 3.23}}, "notes_on_the_results": {"remarks": ["1 of the 6 melts showed Bragg peaks at first, and ended amorphous only when cooled again, faster."]}, "run_times": ["r²SCAN+rVV10 relaxation, perturbation theory with a field and Allen–Feldman sums in our DFT code, 6 runs (97 to 100 atoms): 615 to 688 s each on 16 vCPUs (AMD EPYC)."]}